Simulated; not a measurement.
{"formula": "RbNiRu2O8", "space_group": "C2/m", "property": "magnetic ground state among collinear orders", "method": {"name": "r²SCAN+U (U = 2.4 eV on Ni)", "program": "dft", "known_error": "On oxides and halides with a U in our tests, it told rightly whether a magnet has a net moment or is an antiferromagnet in 158 of 184, missed measured ordered moments by 0.3 μB on average, and gave an order to 10 of 11 that really have none. Its competing phases and elements may have used any of our builds. Put on one zero, their energies agreed within 0.13 meV per atom in nine of ten, but about one magnetic run in fifty ended in another state."}, "notes": ["The moments are spins alone, and a site's is that within a sphere whose radius is about 0.4 of its atom's shortest bond. That holds only a third to three quarters of a 4d or 5d ion's spin.", "A label such as O1 counts that element's sites, in the structure's order."], "caution": "Some of these results are doubtful; see the notes after them.", "values": {"magnetic_order": "antiferromagnetic", "kind_of_order_is_decided_in_this_method": false, "net_moment_μB_per_formula_unit": 0.0, "site_moments_μB": {"Ni": [1.57, -1.57], "Ru": [0.55, -0.55], "O1": [0.06, -0.06], "O2": [0.15, -0.15], "O3": [0.1, -0.1]}, "list_of_orders": [{"order": "the ground state's order (spins opposed in all of the Ni–Ru pairs at 3.41 Å, all at 3.47 Å and all of the Ru–Ru pairs at 4.97 Å)", "energy_meV_per_magnetic_atom": -72}, {"order": "Ni opposed to Ru (spins opposed in all of the Ni–Ru pairs at 3.41 Å, all at 3.47 Å and none of the Ru–Ru pairs at 4.97 Å)", "energy_meV_per_magnetic_atom": -72}, {"order": "spins opposed in all of the Ni–Ru pairs at 3.41 Å, none at 3.47 Å and none of the Ru–Ru pairs at 4.97 Å", "energy_meV_per_magnetic_atom": -31}, {"order": "parallel spins", "energy_meV_per_magnetic_atom": 0}]}, "structure": {"cell": {"a": 8.3, "b": 5.732, "c": 8.131, "beta": 98.37}, "sites": [["Rb", "2a", 0, 0, 0], ["Ni", "2c", 0, 0, 0.5], ["Ru", "4i", 0.3912, 0, 0.6987], ["O", "4i", 0.2401, 0, 0.5238], ["O", "4i", 0.3217, 0, 0.8886], ["O", "8j", -0.0058, 0.2454, 0.3173]], "relaxed_in": "r²SCAN+U (U = 2.4 eV on Ni)", "starting_structure": "a calculated one from the Alexandria database"}, "ground_state": {"method": "r²SCAN+U", "program": "dft", "energy_above_hull_meV_per_atom": 61}, "notes_on_the_results": {"notes": ["By their coarse meshes of k-points, the list's energies can be several meV off.", "The magnetic order is undecided, since the lowest states are too close to rank with confidence. One of them has a net moment of 1.0 μB per formula unit, and the values are for another. Spins are opposed in all of the Ni–Ru pairs at 3.41 Å and in all at 3.47 Å. The spins form alternating (001) layers, 1.6 to 4.8 Å apart.", "This is the lowest state found from 26 collinear starts. The list's distances and energies, per Ni or Ru atom, are from rougher runs with fewer k-points, on one structure close to the final one. With the two compared states relaxed and with the full k-points, this state lies 61 meV per Ni or Ru atom below parallel spins. The list leaves out further states, from −29 up.", "The electrons with a U may settle in several states, and this is the lowest that a search found in this cell.", "The crystal comes out as a metal with its U, which suits insulators: a U favours moments, and an order of charges or orbitals that would open a gap can be missed.", "The ground state leaves out spin–orbit coupling, which is strong on Ru, and can change or remove the moments, and with them the order and any gap."]}}